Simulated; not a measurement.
{"formula": "MgZnSe2", "space_group": "P-4m2", "property": "point defect", "of": {"defect": "interstitial H"}, "method": {"name": "DD-RSH-CAM supercell at one k-point, with the atoms relaxed from where r²SCAN+rVV10 left them after a search in PBEsol, and corrected for its size, with r²SCAN+rVV10's changes of energy in a larger supercell of 96 atoms", "program": "VASP 6.6.1, with our DFT code for the band gap and the permittivities, and pydefect 0.10.1 for the correction", "known_error": "Hydrogen's levels were 0.13 eV from measured ones on average in eight semiconductors; those tests had no larger supercell and no relaxation in the hybrid."}, "notes": ["Charges from +1 to −1 were calculated, in a supercell of 48 atoms whose images lie 10.8 Å apart. There, at one mean-value k-point, away from Γ, VASP relaxed 13 defect structures with PBEsol, and then, with r²SCAN+rVV10, the best at each charge that the defect held. A relaxation stops, often at its first step in the second functional, once it is predicted to gain under 4 meV more in the first or 8 meV in the second, and that gain is counted. One that runs out of steps may have up to 50 meV left. The size correction (after Kumagai and Oba) uses a static permittivity of 7.8 to 8.1 by axis.", "Only its likeliest places were calculated, so a lower one may have been missed. Only the nearest neighbours are listed, so longer bonds may be left out.", "The remaining notes are on the crystal's structure and ground state.", "The gap in r²SCAN+rVV10 is typically 20 to 30% too narrow, by our tests."], "caution": "The crystal's structure or ground state is in some doubt; see the notes after the results.", "structure": {"cell": {"a": 4.08, "c": 5.817}, "sites": [["Mg", "1a", 0, 0, 0], ["Zn", "1c", 0.5, 0.5, 0.5], ["Se", "2g", 0, 0.5, 0.2629]], "relaxed_in": "r²SCAN+rVV10", "starting_structure": "an ordered model of a disordered alloy, made by putting other elements into a structure from the Materials Project or the Crystallography Open Database and relaxing it with the learned potential PET-OMat"}, "values": {"host_band_gap_eV": 3.73, "stable_charges": [1, -1], "transition_levels": [{"charges": "+1/-1", "above_valence_band_eV": 2.37, "below_conduction_band_eV": 1.36}]}, "ground_state": {"method": "r²SCAN+rVV10", "program": "our DFT code", "energy_above_hull_meV_per_atom": 30, "magnetic_order": "none"}, "notes_on_the_results": {"notes": ["VASP then relaxed the perfect cell and four of the defect's structures in DD-RSH-CAM, on the same lattice but without dispersion forces. The perfect cell's atoms moved by up to 0.02 Å, which gained 0.05 eV, and the defect's structures were given the same moves beforehand. The valence-band top is the perfect cell's highest level, moved by r²SCAN's step from its k-point to the true top, and the gap of 3.7 eV is DD-RSH-CAM's by our DFT code. DD-RSH-CAM's share of exact exchange falls from 100% at short range to 19% at long range, which is the inverse of the crystal's electronic permittivity, and is half way between at 0.4 Å.", "With r²SCAN+rVV10, VASP also relaxed the states that are stable or nearly so in a larger supercell, of 96 atoms whose images lie 14.2 Å apart, and corrected them likewise. That changed their energies by 0.00 eV at +1, +0.06 eV at 0 and +0.03 eV at −1. DD-RSH-CAM wasn't run in that cell, and its energies at those charges are given the same changes.", "As the Fermi level rises through the gap, the defect's charge goes from +1 to −1. (+1/−1) lies 2.37 eV above the valence-band top and 1.36 eV below the conduction-band bottom. It takes more than one electron at once (negative U), and there the charge 0 lies 0.70 eV higher.", "Counting from the valence-band top, the study from r²SCAN+rVV10's energies, in HSE06's gap of 2.9 eV, has (+1/−1) at 1.75 eV. That puts (+1/−1) 1.19 eV below HSE06's conduction-band bottom.", "At a charge of +1, it has 1 Se at 1.44 Å, and one Zn atom has moved 0.8 Å away from it. At a charge of −1, it has 1 Zn at 1.78 Å and 2 Mg at 2.05 Å, and one Zn atom has moved 0.8 Å towards it.", "The defect's own relaxation in DD-RSH-CAM gained 0.04 eV at +1, 0.11 eV at 0 and 0.02 eV at −1.", "From H₂ gas at 1000 K and 1 bar, whatever else that would form, H⁺ costs −0.06 eV with the Fermi level at the valence-band top.", "The remaining notes are on the crystal's structure and ground state.", "Another structure of this formula, one from Alexandria in space group Pna2_1, lies 6 meV per atom below the crystal."]}, "run_times": {"this_property": ["Our DFT code, r²SCAN DFPT permittivity and Born charges with their ground state (4 atoms, 150 k-points, further k-points of its own for the field's response): 29 s on 4 vCPUs (AMD EPYC).", "Our DFT code, RPA@r²SCAN dielectric matrix at one q-point with its ground state (4 atoms, 4 k-points, 869 empty bands, 150 eV screening cutoff): 8 s on 4 vCPUs (AMD EPYC).", "Our DFT code, DD-RSH-CAM single point (4 atoms, 108 k-points): 15 s on 16 vCPUs (AMD EPYC).", "Our DFT code, DD-RSH-CAM's screened stand-in single point with band energies (4 atoms, 108 k-points, bands at 1 k-point): 17 s on 16 vCPUs (AMD EPYC).", "Our DFT code, r²SCAN single point, 2 runs (4 atoms): 5 s (96 k-points) and 6 s (392 k-points) on 4 vCPUs (AMD EPYC).", "Our DFT code, r²SCAN single point with band energies, 3 runs (4 atoms): from 4 s (96 k-points, bands at 3 k-points) to 8 s (96 k-points, bands at 78 k-points) on 4 vCPUs (AMD EPYC), summing to 17 s.", "Our DFT code, HSE06 single point with band energies (4 atoms, 108 k-points, bands at 1 k-point): 15 s on 16 vCPUs (AMD EPYC).", "Our DFT code, r²SCAN DFPT Γ-point phonons, permittivity and Born charges with their ground state (4 atoms, 150 k-points, further k-points of its own for the field's response): 31 s on 4 vCPUs (AMD EPYC).", "pydefect, finite-size charge corrections, 23 runs: 2 to 4 s each on 4 vCPUs, summing to 49 s.", "Its runs, timed or not, include those on the perfect crystal, and the semilocal search for the defect's structures."]}}